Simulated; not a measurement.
{"formula": "KNa(SH)2", "space_group": "C2/m", "property": "spin–orbit splittings at the band edges", "method": {"name": "r²SCAN with spin–orbit coupling", "program": "dft", "known_error": "In our tests on 11 semiconductors with no atom heavier than tellurium, r²SCAN's split-off energies were typically 5% under the measured ones (in Carrier and Wei, arXiv:cond-mat/0403409), while its gaps are usually too narrow, and its spin splittings have had only one test against measurement (Sakano et al., arXiv:1205.3005)."}, "notes": ["The bands, and so the gap, were made self-consistent with spin–orbit coupling, with no atom moved.", "The crystal has an inversion, which with time reversal keeps every level twofold, so no band's spins are split.", "The remaining notes are on the crystal's structure and ground state.", "The gap in r²SCAN+rVV10 is typically 20 to 30% too narrow, by our tests."], "values": {"r²SCAN_gap_without_the_coupling_eV": 3.81, "r²SCAN_gap_with_the_coupling_eV": 3.81, "valence_top_at": "Γ", "conduction_bottom_at": "Γ", "valence_spin_splitting_meV": 0, "valence_spin_splitting_coefficient_α_eV_Å": 0, "conduction_spin_splitting_meV": 0, "conduction_spin_splitting_coefficient_α_eV_Å": 0}, "structure": {"cell": {"a": 6.579, "b": 4.416, "c": 7.865, "beta": 90.34}, "sites": [["K", "2a", 0, 0, 0], ["Na", "2c", 0, 0, 0.5], ["H", "4i", 0.4344, 0, 0.7127], ["S", "4i", 0.3611, 0, 0.2734]], "relaxed_in": "r²SCAN+rVV10", "starting_structure": "a calculated one from the Open Quantum Materials Database"}, "ground_state": {"method": "r²SCAN+rVV10", "program": "dft", "energy_above_hull_meV_per_atom": 10, "magnetic_order": "none"}, "notes_on_the_results": {"notes": ["Without the coupling, neither edge is a threefold level that lies clear of the other bands, so no split-off energy is given.", "The remaining notes are on the crystal's structure and ground state.", "The crystal's relaxation began in space group C2 with 6 atoms in the primitive cell, and ended within 0.03 Å of the higher symmetry of space group C2/m."]}, "run_times": {"this_property": ["r²SCAN single point, 2 runs (6 atoms): 6 s (96 k-points) and 15 s (336 k-points) on 4 vCPUs (Intel Xeon).", "r²SCAN single point with band energies, 2 runs (6 atoms, 96 k-points): 7 s (bands at 5 k-points) and 9 s (bands at 164 k-points) on 4 vCPUs (Intel Xeon).", "r²SCAN+SOC single point with band energies (6 atoms, 96 k-points, with a search for the band edges over many further k-points): 6 s on 16 vCPUs (Intel Xeon).", "Together these used 4.1 vCPU-minutes."]}}